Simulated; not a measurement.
{"title": "On bare β-Ga₂O₃(010), one Ga atom takes 3 Cl and then 1 NMe₃", "sort": "ligand addition", "process": "A model of a step in thermal atomic layer etching. Materials and reagents are varied systematically, so this pair needn't be a known or workable etch.", "surface": "bare β-Ga₂O₃(010). The reacting atom is one of the top Ga atoms, chosen for its low coordination. It starts with 3 O as neighbours.", "notation": "Each energy is that of its equation's right side less the left, so it's negative where energy is released. What isn't in square brackets is a gas. NMe₃ is trimethylamine.", "series": [{"series": "On oxides, a metal atom takes 3 Cl and then 1 NMe₃", "what_changes": "the surface", "here": "bare β-Ga₂O₃(010)"}, {"series": "On bare β-Ga₂O₃(010), one Ga atom takes 3 Cl and then 1 of a neutral base", "what_changes": "the ligand", "here": "NMe₃"}, {"series": "On bare β-Ga₂O₃(010), one Ga atom takes 3 Cl and then one NMe₃ after another", "what_changes": "their number", "here": 1}], "method": {"slab": "The slab was cut from the bulk crystal, with 6 planes, of which the lowest 2 are held. Its back is bare and relaxed. For this record DFT relaxed all but the 40 held atoms of the slab's 120 (Ga₄₈O₇₂), in a periodic cell of 11.59 by 12.21 Å at 104° (1.37 nm²) that is 27.5 Å high.", "dft": "Plane-wave PAW DFT in our DFT code, with a cutoff of 570 eV (around which the plane waves fade out), the Γ point alone, Gaussian smearing of 0.02 eV and a dipole correction. Each gas is one molecule in a box, at the same cutoff. Structures were converged on r²SCAN+rVV10's own forces, to 0.03 eV/Å unless a doubt says otherwise, by our optimiser, in which a learned potential only chooses the next point. Each energy is then a single point with a search for lower electronic states, magnetic ones included. The values in HSE06-D3(BJ), rev-vdW-DF2, RPBE and ωB97M-V are such single points on r²SCAN+rVV10's structures, and not those methods' own minima or saddles. RPBE has no dispersion term, so can put a state that dispersion binds, as it does a large adsorbed molecule, far too high.", "search": "Each changed surface was searched with the potential PET-MAD-S 1.6, learned from r²SCAN without spin, with D3(BJ) added, in 576 to 864 relaxations from random starts, short hot dynamics, ligands placed anew, hops of anions and hops of protons. Only forms in which every ligand is whole and bonded to the reacting atom, and no other metal atom has moved by over 1.6 Å, were counted. Those counts include a deeper search, from new starts and with more moves of anions, for the surface with 3 Cl on its Ga atom and 3 H on its O atoms, the surface with 3 Cl and 1 NMe₃ on its Ga atom and 3 H on its O atoms and the surface without its Ga atom and with 3 H in its place. Some of its starts had the Cl and OH where other ligands' searches had put them. The vacancy was also searched without the limit on moves, which gained 0.1 eV at most. Molecules' shapes and spins were searched with the learned potential OrbMol-v2. DFT relaxed the lowest one or few of each, and its own lowest is given. A lower form may exist.", "crystal": "The bulk crystal is Ga₂O₃ in the space group C2/m, relaxed in r²SCAN+rVV10, with a 7×7×4 mesh of k-points."}, "known_errors": ["This sort of step hasn't been checked against measurements on surfaces.", "A search with twice the effort and another seed led DFT to a form of one of the changed surfaces over 0.1 eV lower in 11 of 46 repeated cases (by up to 1.33 eV). Those repeats were made without any deeper search. On halides, slabs with 1.5 to 2.1 times the atoms changed 12 cases' energies by 0.076 eV on average (2.1% of their mean size), and by at most 0.22. VASP, on the same structures and where it found the same total moments, changed 26 cases' energies by 0.035 eV on average (1.3% of their mean size), and by at most 0.18. A finer k-mesh changed 24 cases' energies by 0.007 eV on average (0.2% of their mean size), and by at most 0.08.", "With two or more ligands on the atom, one search alone can miss a far lower form. ", "Molecules and crystals passed our check of the changes between like cases, against measured or tabulated enthalpies, which include the vibrations that these energies lack. r²SCAN+rVV10's mean errors, with their shares of the enthalpies' mean size, were 0.17 eV (5%) for 19 sublimations of halides, 0.10 eV (9%) for 13 gaseous dimers and adducts, 0.31 eV (33%) for 9 gas reactions that each exchange two to four F for Cl (half of it from InF₃ alone) and 0.33 eV (35%) for 4 reactions that form gaseous acetylacetonates. In the first two groups its values mostly lie above the enthalpies. On r²SCAN+rVV10's structures the four shares were 4, 8, 50 and 52% in HSE06-D3(BJ); 11, 10, 39 and 46% in rev-vdW-DF2; 43, 42, 41 and 53% in RPBE; 4, 5, 35 and 24% in ωB97M-V.", "Energies are electronic ones, extrapolated to no smearing, with no zero-point, thermal or entropy terms and no spin–orbit coupling. They hold for this slab and coverage, and the slab's size wasn't varied for this case.", "These are differences between minima. No barrier was calculated, nor any decomposition of the ligands, and each gas is the one written molecule, though some would condense or form larger ones."], "values": [{"quantity": "energy to take up the last ligand", "definition": "[the surface with 3 Cl on its Ga atom and 3 H on its O atoms] + NMe₃ → [the surface with 3 Cl and 1 NMe₃ on its Ga atom and 3 H on its O atoms]", "eV": {"r²SCAN+rVV10": -0.89, "HSE06-D3(BJ)": -0.8, "rev-vdW-DF2": -0.8, "RPBE": 0.06, "ωB97M-V": -0.94}, "agreement": "The 4 methods with dispersion agree on the sign, and span 0.14 eV, or 16% of r²SCAN+rVV10's value. RPBE, without dispersion, has the opposite sign to r²SCAN+rVV10."}, {"quantity": "energy for the atom to leave with its ligands", "definition": "[the surface with 3 Cl and 1 NMe₃ on its Ga atom and 3 H on its O atoms] → [the surface without its Ga atom and with 3 H in its place] + GaCl₃(NMe₃)", "eV": {"r²SCAN+rVV10": 2.93, "HSE06-D3(BJ)": 2.92, "rev-vdW-DF2": 2.39, "RPBE": 0.63, "ωB97M-V": 2.89}, "agreement": "The 4 methods with dispersion agree on the sign, and span 0.54 eV, or 18% of r²SCAN+rVV10's value. RPBE, without dispersion, has the same sign as r²SCAN+rVV10."}, {"quantity": "energy of the whole removal from this site", "definition": "[the starting surface] + 3 HCl + NMe₃ → [the surface without its Ga atom and with 3 H in its place] + GaCl₃(NMe₃)", "eV": {"r²SCAN+rVV10": -5.69, "HSE06-D3(BJ)": -5.66, "rev-vdW-DF2": -5.28, "RPBE": -4.98, "ωB97M-V": -5.64}, "agreement": "The 4 methods with dispersion agree on the sign, and span 0.41 eV, or 7% of r²SCAN+rVV10's value. RPBE, without dispersion, has the same sign as r²SCAN+rVV10."}, {"quantity": "energy of the whole removal from the bulk crystal", "definition": "[one Ga atom's share of the bulk crystal] + 3 HCl + NMe₃ → GaCl₃(NMe₃) + 1.5 H₂O", "eV": {"r²SCAN+rVV10": -1.71, "HSE06-D3(BJ)": -1.78, "rev-vdW-DF2": -1.76, "RPBE": -2.06, "ωB97M-V": -1.7}, "agreement": "The 4 methods with dispersion agree on the sign, and span 0.08 eV, or 5% of r²SCAN+rVV10's value. RPBE, without dispersion, has the same sign as r²SCAN+rVV10."}], "notes": ["In the search for the surface with 3 Cl on its Ga atom and 3 H on its O atoms, the learned potential met a form 0.38 eV below its own lowest, in which a ligand was no longer bonded to the reacting atom, and which DFT didn't calculate. That form was passed over, so the state may be metastable.", "With 3 Cl, 1 of the surface's own O has changed site. That state's energy includes this, on which the methods can differ much.", "With 3 Cl, the Ga atom has moved 3.7 Å from its site, and is already partly removed.", "In the search for the surface with 3 Cl and 1 NMe₃ on its Ga atom and 3 H on its O atoms, the learned potential met a form 0.90 eV below its own lowest, in which a ligand was no longer bonded to the reacting atom, and which DFT didn't calculate. That form was passed over, so the state may be metastable.", "With 3 Cl and 1 NMe₃, 2 of the surface's own O have changed site. That state's energy includes this, on which the methods can differ much.", "With 3 Cl and 1 NMe₃, the Ga atom has moved 4.3 Å from its site, and is already partly removed.", "With 3 Cl and 1 NMe₃, a ligand is mainly bonded to a neighbouring Ga atom.", "Around the vacancy, 1 of the surface's own O has changed site. That state's energy includes this, on which the methods can differ much."], "states": {"about": "All of these are r²SCAN+rVV10's, unless a key names another method. An atom's number is its place in the cell, and a bonded neighbour is any atom within about 1.3 times the sum of the covalent radii. A slab's gap and edges are those of the whole thin slab at its k-points, surface states and underside included, so they aren't the material's own. Where a molecule has no bound empty level, its LUMO is a state of its box. The dipole is the whole cell's, and is positive where its positive end is on top. Numbers differ from state to state. Positions are those of the reacting atom, its ligands and their bonded neighbours, or of the atoms around a vacancy, with the vacuum along +z.", "each": [{"state": "the starting surface", "formula": "Ga₄₈O₇₂", "bonded_neighbours_Å": {"Ga104": "O111 1.73, O116 1.79, O98 1.83"}, "bonds_that_tie_it_to_the_surface_Å": {"Ga104": [1.73, 1.79, 1.83]}, "bader_charges_e": {"Ga104": 1.85}, "gap_eV": {"r²SCAN+rVV10": 1.92, "HSE06-D3(BJ)": 3.11}, "band_edges_from_the_vacuum_eV": {"r²SCAN+rVV10": {"highest_filled": -6.41, "lowest_empty": -4.48}, "HSE06-D3(BJ)": {"highest_filled": -7.19, "lowest_empty": -4.08}}, "dipole_e_Å": 0.0, "positions_Å": "O98 4.44 11.78 12.22; Ga104 4.29 10.41 13.43; O111 2.68 9.92 13.80; O116 5.84 9.57 13.76"}, {"state": "the surface with 3 Cl on its Ga atom and 3 H on its O atoms", "formula": "Ga₄₈H₃O₇₂Cl₃", "other_starts_relaxed_by_dft_lie_higher_by_eV": [0.0, 0.07, 1.61, 1.69, 1.82, 1.85], "bonded_neighbours_Å": {"Ga104": "O112 1.86, O116 1.97, Cl126 2.23, Cl125 2.30, Cl123 2.35", "H121": "O111 0.97", "H122": "O98 0.97", "H124": "O118 1.02"}, "bonds_that_tie_it_to_the_surface_Å": {"Ga104": [1.86, 1.97]}, "ligands'_bonds_to_metal_atoms_Å": ["Cl: Cl123–Ga103 2.58, Cl123–Ga104 2.35", "Cl: Cl125–Ga102 2.33, Cl125–Ga104 2.30", "Cl: Cl126–Ga104 2.23, Cl126–Ga108 2.65"], "rise_from_its_starting_place_Å": 1.65, "bader_charges_e": {"Ga104": 1.8, "Cl123": -0.63, "Cl125": -0.58, "Cl126": -0.59, "sum over the ligands": -1.79}, "gap_eV": {"r²SCAN+rVV10": 2.03, "HSE06-D3(BJ)": 3.22}, "dipole_e_Å": -0.04}, {"state": "the surface with 3 Cl and 1 NMe₃ on its Ga atom and 3 H on its O atoms", "formula": "Ga₄₈C₃H₁₂NO₇₂Cl₃", "other_starts_relaxed_by_dft_lie_higher_by_eV": [0.0, 0.12, 0.24, 0.33, 0.4], "bonded_neighbours_Å": {"Ga104": "O116 1.83, O112 1.90, N127 2.15, Cl122 2.39, Cl125 2.47", "H121": "O111 0.96", "H124": "O118 1.04", "H126": "O98 0.99"}, "bonds_that_tie_it_to_the_surface_Å": {"Ga104": [1.83, 1.9]}, "ligands'_bonds_to_metal_atoms_Å": ["Cl: Cl122–Ga104 2.39, Cl122–Ga107 2.50", "Cl: Cl123–Ga102 2.19, Cl123–Ga104 2.86", "Cl: Cl125–Ga103 2.39, Cl125–Ga104 2.47", "NMe₃: N127–Ga104 2.15"], "rise_from_its_starting_place_Å": 1.95, "bader_charges_e": {"Ga104": 1.85, "Cl122": -0.65, "Cl123": -0.63, "Cl125": -0.63, "N127": -1.07, "sum over the ligands": -1.72}, "gap_eV": {"r²SCAN+rVV10": 2.04, "HSE06-D3(BJ)": 3.23}, "band_edges_from_the_vacuum_eV": {"r²SCAN+rVV10": {"highest_filled": -5.42, "lowest_empty": -3.39}, "HSE06-D3(BJ)": {"highest_filled": -6.26, "lowest_empty": -3.03}}, "dipole_e_Å": 0.75, "positions_Å": "O98 4.42 11.80 12.24; Ga102 7.11 12.93 13.82; Ga103 10.40 10.88 13.99; Ga104 7.99 9.33 15.38; Ga107 11.43 7.77 13.50; O111 11.90 11.91 14.84; O112 8.66 10.02 13.74; O116 6.36 8.66 14.89; O118 6.01 5.83 13.74; H121 11.52 12.47 15.53; Cl122 9.85 7.82 15.44; Cl123 6.36 11.67 15.45; H124 7.03 5.74 13.92; Cl125 9.53 11.08 16.20; H126 5.38 11.71 12.45; N127 7.53 8.78 17.41; C128 6.34 9.53 17.86; C129 8.62 8.97 18.39; C130 7.18 7.33 17.38; H131 6.60 10.59 17.95; H132 6.03 9.16 18.84; H133 5.54 9.41 17.14; H134 9.52 8.46 18.03; H135 8.83 10.03 18.50; H136 8.32 8.55 19.35; H137 6.89 7.02 18.39; H138 8.04 6.75 17.05; H139 6.35 7.19 16.69"}, {"state": "NMe₃", "formula": "C₃H₉N", "bader_charges_e": {"N1": -1.03}}, {"state": "the surface without its Ga atom and with 3 H in its place", "formula": "Ga₄₇H₃O₇₂", "other_starts_relaxed_by_dft_lie_higher_by_eV": [0.09, 0.23], "bonded_neighbours_Å": {"H120": "O98 0.98", "H121": "O110 0.97", "H122": "O115 0.97", "O98": "H120 0.98, Ga64 1.88, Ga88 1.96", "O115": "H122 0.97, Ga107 1.87, Ga86 2.17", "Ga85": "O99 1.89, O71 1.91, O93 1.95, O75 1.95, O114 1.97", "Ga88": "O109 1.82, O70 1.94, O98 1.96, O96 1.98, O113 2.21", "Ga86": "O111 1.84, O72 1.92, O94 2.00, O100 2.02, O115 2.17", "Ga101": "O109 1.77, O112 1.84, O99 1.89, O110 1.98", "O110": "H121 0.97, Ga103 1.92, Ga101 1.98", "Ga103": "O111 1.78, O97 1.87, O114 1.88, O110 1.92"}, "gap_eV": {"r²SCAN+rVV10": 1.98, "HSE06-D3(BJ)": 3.16}, "dipole_e_Å": 0.21, "positions_Å": "Ga85 4.27 -1.89 12.07; Ga86 -1.05 -1.86 12.46; Ga88 6.83 1.89 12.49; O98 7.34 0.01 12.24; Ga101 4.10 1.10 13.76; Ga103 1.73 -1.05 13.75; O110 2.80 0.09 14.86; O115 -2.55 -2.35 13.94; H120 8.28 -0.10 12.50; H121 2.26 0.84 15.15; H122 -1.97 -2.25 14.71"}, {"state": "GaCl₃(NMe₃)", "formula": "GaC₃H₉NCl₃", "bonded_neighbours_Å": {"Ga1": "N5 2.05, Cl4 2.15, Cl3 2.15, Cl2 2.15"}, "bader_charges_e": {"Ga1": 1.66, "Cl2": -0.61, "Cl3": -0.61, "Cl4": -0.61, "N5": -1.1}, "homo_lumo_gap_eV": {"r²SCAN+rVV10": 6.31, "HSE06-D3(BJ)": 7.15}, "positions_Å": "Ga1 7.17 8.45 8.14; Cl2 7.63 8.51 6.04; Cl3 6.34 6.59 8.83; Cl4 6.21 10.22 8.91; N5 9.02 8.49 9.03; C6 9.80 7.32 8.58; C7 8.85 8.46 10.50; C8 9.71 9.74 8.63; H9 9.27 6.41 8.86; H10 10.78 7.33 9.05; H11 9.90 7.35 7.50; H12 9.83 8.48 10.98; H13 8.26 9.32 10.81; H14 8.32 7.54 10.77; H15 9.82 9.76 7.55; H16 9.12 10.59 8.96; H17 10.70 9.77 9.10"}, {"state": "HCl", "formula": "HCl", "bonded_neighbours_Å": {"H1": "Cl2 1.28"}, "bader_charges_e": {"H1": 0.29, "Cl2": -0.29}}, {"state": "H₂O", "formula": "H₂O", "bonded_neighbours_Å": {"H1": "O2 0.96"}, "bader_charges_e": {"H1": 0.57, "O2": -1.14}}]}, "run_times": ["r²SCAN+rVV10 relaxation in our DFT code, with the learned potential PET-MAD choosing the steps, 20 runs (120 to 139 atoms): 52 to 153 s each on 16 vCPUs (AMD EPYC, AMD EPYC 9755, Intel Xeon).", "r²SCAN+rVV10 single point in our DFT code, with a search for lower electronic states, 20 runs (120 to 139 atoms): 66 to 330 s each on 16 vCPUs (AMD EPYC, AMD EPYC 9755, Intel Xeon, Intel Xeon 6975P-C).", "search for low forms with the learned potential PET-MAD and D3(BJ), 23 runs (122 to 150 atoms): 727 to 3,601 s each on 16 vCPUs (AMD EPYC, Intel Xeon).", "search for low forms with the learned potential PET-MAD and D3(BJ) (120 atoms): 2,287 s on 32 vCPUs (AMD EPYC).", "rev-vdW-DF2 single point in our DFT code, with a search for lower electronic states, 5 runs (120 to 139 atoms): 42 to 105 s each on 16 vCPUs (AMD EPYC, AMD EPYC 9755, Intel Xeon).", "RPBE single point in our DFT code, with a search for lower electronic states, 5 runs (120 to 139 atoms): 30 to 59 s each on 16 vCPUs (AMD EPYC, Intel Xeon, Intel Xeon 6975P-C).", "HSE06-D3(BJ) single point in our DFT code, with a search for lower electronic states, 2 runs (120 to 122 atoms): 12 to 14 s each on one H200.", "ωB97M-V single point in our DFT code, with a search for lower electronic states, 2 runs (120 to 122 atoms): 27 to 41 s each on one H200.", "HSE06-D3(BJ) single point in our DFT code, with a search for lower electronic states (126 atoms): 613 s on 16 vCPUs (Intel Xeon).", "ωB97M-V single point in our DFT code, with a search for lower electronic states (126 atoms): 1,811 s on 16 vCPUs (Intel Xeon).", "HSE06-D3(BJ) single point in our DFT code, with a search for lower electronic states, 2 runs (122 to 139 atoms): 21 to 24 s each on one H100.", "ωB97M-V single point in our DFT code, with a search for lower electronic states, 2 runs (122 to 139 atoms): 35 to 47 s each on one H100.", "search for a molecule's low forms with the learned potential OrbMol-v2, 4 runs (2 to 17 atoms): 8 to 18 s each on 8 vCPUs (AMD EPYC, Intel Xeon).", "r²SCAN+rVV10 relaxation of a molecule in our DFT code, with the learned potential OrbMol-v2 choosing the steps, 4 runs (2 to 17 atoms): 13 to 34 s each on 16 vCPUs (AMD EPYC).", "r²SCAN+rVV10 single point of a molecule in our DFT code, with a search for lower electronic states, 4 runs (2 to 17 atoms): 32 to 84 s each on 8 vCPUs (AMD EPYC, AMD EPYC 9755).", "rev-vdW-DF2 single point of a molecule in our DFT code, with a search for lower electronic states, 4 runs (2 to 17 atoms): 18 to 60 s each on 8 vCPUs (AMD EPYC, AMD EPYC 9755).", "RPBE single point of a molecule in our DFT code, with a search for lower electronic states, 4 runs (2 to 17 atoms): 9 to 28 s each on 8 vCPUs (AMD EPYC, AMD EPYC 9755).", "HSE06-D3(BJ) single point of a molecule in our DFT code, with a search for lower electronic states, 3 runs (2 to 13 atoms): 17 to 30 s each on 8 vCPUs (AMD EPYC).", "ωB97M-V single point of a molecule in our DFT code, with a search for lower electronic states, 3 runs (2 to 13 atoms): 60 to 89 s each on 8 vCPUs (AMD EPYC).", "HSE06-D3(BJ) single point of a molecule in our DFT code, with a search for lower electronic states (17 atoms): 11 s on one H100.", "ωB97M-V single point of a molecule in our DFT code, with a search for lower electronic states (17 atoms): 26 s on one H100.", "r²SCAN+rVV10 single point of the bulk crystal in our DFT code, with a search for lower electronic states (10 atoms): 12 s on 16 vCPUs (AMD EPYC).", "rev-vdW-DF2 single point of the bulk crystal in our DFT code, with a search for lower electronic states (10 atoms): 10 s on 16 vCPUs (AMD EPYC).", "RPBE single point of the bulk crystal in our DFT code, with a search for lower electronic states (10 atoms): 10 s on 16 vCPUs (AMD EPYC).", "HSE06-D3(BJ) single point of the bulk crystal in our DFT code, with a search for lower electronic states (10 atoms): 19 s on one H100.", "ωB97M-V single point of the bulk crystal in our DFT code, with a search for lower electronic states (10 atoms): 25 s on one H100."]}